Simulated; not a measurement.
{"formula": "CaAgBiSe3", "space_group": "P2_1/m", "property": "electric field gradients and quadrupole couplings", "method": {"name": "r²SCAN+rVV10", "program": "dft", "known_error": "In our tests on 74 crystals, 83 quadrupole couplings of various elements lay typically 10% from the measured ones, and within 25% four times in five, though small ones can be far off."}, "notes": ["The gradients are for atoms at rest. Vzz is the tensor's principal value of largest size. A coupling is the size of eQVzz/h, for the isotope's tabulated quadrupole moment Q (Stone, IAEA, INDC(NDS)-0833, 2021, and for Bi arXiv:2503.19488). A site's number counts its element's sites in the structure's order. The gradients are calculated with harder PAW data than usual, which can change the gradients at elements other than Bi by about a tenth.", "Spin–orbit coupling is left out, which can move the gradients at and beside Bi. In our tests it moved some heavy elements' by next to nothing, and Bi's in Bi₂Se₃ by over half.", "The remaining notes are on the crystal's structure and ground state.", "r²SCAN+rVV10 puts Cu's and Ag's filled d levels too high, so such a compound's gap is typically 0.6 to 1.1 eV too narrow, and can close.", "With spin–orbit coupling a gap in r²SCAN+rVV10 is usually too narrow, so it needn't be nearer the real one than the gap without."], "structure": {"cell": {"a": 8.362, "b": 4.109, "c": 9.124, "beta": 102.5}, "sites": [["Ag", "2e", 0.0887, 0.25, 0.0831], ["Ca", "2e", 0.1868, 0.25, 0.7437], ["Bi", "2e", 0.6737, 0.25, 0.6652], ["Se", "2e", 0.0888, 0.25, 0.3798], ["Se", "2e", 0.5811, 0.25, 0.3421], ["Se", "2e", 0.7416, 0.25, 0.0039]], "relaxed_in": "r²SCAN+rVV10", "starting_structure": "a calculated one from the Alexandria database"}, "values": {"sites": {"Ag": {"Vzz_1e21_V_per_m2": 3.93, "asymmetry": 0.18}, "Ca": {"Vzz_1e21_V_per_m2": 1.13, "asymmetry": 0.59, "isotope": "43Ca", "quadrupole_coupling_size_MHz": 1.12, "highest_NQR_line_MHz": 0.231}, "Bi": {"Vzz_1e21_V_per_m2": -12.1, "asymmetry": 0.29, "Vzz_axis": "towards a neighbouring Se", "isotope": "209Bi", "quadrupole_coupling_size_MHz": 124, "highest_NQR_line_MHz": 20.5}, "Se1": {"Vzz_1e21_V_per_m2": -10.3, "asymmetry": 0.79}, "Se2": {"Vzz_1e21_V_per_m2": 1.33, "asymmetry": 0.3}, "Se3": {"Vzz_1e21_V_per_m2": 9.28, "asymmetry": 0.37}}}, "ground_state": {"method": "r²SCAN+rVV10", "program": "dft", "energy_above_hull_meV_per_atom": 80, "magnetic_order": "none"}, "notes_on_the_results": {"notes": ["By Löwdin's projections, Bi's p orbital along the axis of Vzz holds 0.79 electrons, and the two across it 0.75 each on average. These counts move charge from anions to cations, so they compare only between sites with like neighbours, and to about 0.03 electron. In our tests an imbalance of under 0.2 electron followed the gradient poorly."]}, "run_times": {"this_property": ["r²SCAN+rVV10 single point with electric field gradients (12 atoms, 140 k-points, 800 eV cutoff): 50 s on 16 vCPUs (Intel Xeon).", "r²SCAN+rVV10 single point (12 atoms, 140 k-points): 17 s on 16 vCPUs (AMD EPYC).", "Together these used 18 vCPU-minutes."]}}